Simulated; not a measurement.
{"formula": "BaNi(PO4)2", "space_group": "P-3", "property": "Bader charges", "method": {"name": "r²SCAN+U (U = 2.4 eV on Ni), with Bader's analysis of the density", "program": "our DFT code", "known_error": "In our tests on over 100 crystals, our DFT code's and VASP's mean charges of an element differed by 0.01 e in the median, and by about 0.3 e at most, in perchlorates, where our DFT code's match a calculation with all the electrons."}, "notes": ["Sites are numbered by element in the order of the structure's list, and are given only where an element's atoms differ by 0.05 e or more.", "A Bader charge is not an oxidation state: in a salt it's usually smaller, and in an alloy it also counts how the atoms share the space.", "Our own script averages the atoms' charges, and gives any maximum of the density on a bond between two like atoms of a non-metal or metalloid to those atoms.", "The remaining notes are on the crystal's structure and ground state.", "In a compound of low-spin Fe, Co or Ni without moments, the gap in r²SCAN+U can be too wide as well as too narrow."], "caution": "The crystal's structure or ground state is in some doubt; see the notes after the results.", "values": {"mean_charges_e": {"Ba": 1.71, "Ni": 1.69, "P": 3.86, "O": -1.39}, "charges_of_unlike_sites_e": {"O1": -1.51, "O2": -1.35}, "mean_basin_volumes_Å3": {"Ba": 23.6, "Ni": 6.5, "P": 2.9, "O": 13.9}}, "structure": {"cell": {"a": 4.729, "c": 7.613}, "sites": [["Ba", "1a", 0, 0, 0], ["Ni", "1b", 0, 0, 0.5], ["P", "2d", "1/3", "2/3", 0.2959], ["O", "2d", "1/3", "2/3", 0.0956], ["O", "6g", 0.0427, 0.3326, 0.3522]], "relaxed_in": "r²SCAN+U (U = 2.4 eV on Ni)", "starting_structure": "a calculated one from the Alexandria database"}, "ground_state": {"method": "r²SCAN+U", "program": "our DFT code", "energy_above_hull_meV_per_atom": 119, "magnetic_order": "none", "kind_of_order_is_decided_in_this_method": false}, "notes_on_the_results": {"notes": ["The remaining notes are on the crystal's structure and ground state.", "A rougher run with a net moment of 2 μB held in the primitive cell lay 105 meV per atom lower, so a state with moments probably lies lower."]}, "run_times": {"this_property": ["Our DFT code, r²SCAN+U single point with Bader charges (12 atoms, 288 k-points): 27 s on 4 vCPUs (AMD EPYC)."]}}